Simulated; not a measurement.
{"formula": "ZnGa2Se4", "space_group": "I-42m", "property": "electric field gradients and quadrupole couplings", "method": {"name": "r²SCAN", "program": "dft", "known_error": "In our tests on 74 crystals, 83 quadrupole couplings of various elements lay typically 10% from the measured ones, and within 25% four times in five, though small ones can be far off."}, "notes": ["The gradients are for atoms at rest. Vzz is the tensor's principal value of largest size. A coupling is the size of eQVzz/h, for the isotope's tabulated quadrupole moment Q (Stone, IAEA, INDC(NDS)-0833, 2021).", "The remaining notes are on the crystal's structure and ground state.", "The gap in r²SCAN is typically 20 to 30% too narrow, by our tests."], "caution": "The crystal's structure or ground state is in some doubt; see the notes after the results.", "structure": {"cell": {"a": 5.463, "c": 11.28}, "sites": [["Zn", "2a", 0, 0, 0], ["Ga", "4d", 0, 0.5, 0.25], ["Se", "8i", 0.2346, 0.2346, 0.3802]], "relaxed_in": "r²SCAN", "starting_structure": "a calculated one from the Alexandria database"}, "values": {"sites": {"Zn": {"Vzz_1e21_V_per_m2": -0.92, "asymmetry": 0.0, "isotope": "67Zn", "quadrupole_coupling_size_MHz": 2.73, "highest_NQR_line_MHz": 0.818}, "Ga": {"Vzz_1e21_V_per_m2": 0.147, "asymmetry": 0.0, "Vzz_axis": "along c", "isotope": "69Ga", "quadrupole_coupling_size_MHz": 0.608, "highest_NQR_line_MHz": 0.304}, "Se": {"Vzz_1e21_V_per_m2": -21.8, "asymmetry": 0.49}}}, "ground_state": {"method": "r²SCAN", "program": "dft", "energy_above_hull_meV_per_atom": 8, "magnetic_order": "none"}, "notes_on_the_results": {"notes": ["By Löwdin's projections, Ga's p orbital along the axis of Vzz holds 0.57 electrons, and the two across it 0.57 each on average. These counts move charge from anions to cations, so they compare only between sites with like neighbours, and to about 0.03 electron. In our tests an imbalance of under 0.2 electron followed the gradient poorly.", "The remaining notes are on the crystal's structure and ground state.", "The crystal lies 8 meV per atom above another structure of this formula, one from the Materials Project in space group I-4."]}, "run_times": {"this_property": ["r²SCAN single point with electric field gradients (7 atoms, 245 k-points): 12 s on 4 vCPUs (AMD EPYC).", "r²SCAN single point (7 atoms, 245 k-points): 13 s on 4 vCPUs (AMD EPYC).", "Together these used 1.7 vCPU-minutes."]}}